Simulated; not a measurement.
{"formula": "ScNiAl4", "space_group": "Pmma", "property": "relaxed structure and formation energy", "method": {"name": "r²SCAN", "program": "dft", "known_error": "On alloys and other crystals with few anions or none in our tests, it missed measured formation enthalpies by 0.05 eV per atom and volumes by 1.5% on average. Its competing phases and elements may have used any of our builds. Put on one zero, their energies agreed within 0.13 meV per atom in nine of ten, but about one magnetic run in fifty ended in another state."}, "notes": ["A learned potential took the relaxation's first steps, and DFT finished it. No distortion of lower symmetry was looked for, except any that an order of spins or orbitals brings, so the crystal may be unstable against one.", "The hull is built from a list of measured and predicted phases of these elements, in the same method. Most of those were relaxed by a learned potential and then loosely by DFT, which in a few left the potential's cell as it was.", "In our tests the cohesive energies of 22 transition metals missed by 0.4 eV per atom on average, and a compound carries its elements' errors in proportion.", "The states at the Fermi level are averaged over about 0.1 eV.", "A label such as Al1 counts that element's sites, in the structure's order.", "The formation energy is relative to hcp Sc (ferromagnetic in r²SCAN, unlike the real metal; the moments lower that metal by about 40 meV per Sc atom), ferromagnetic fcc Ni and fcc Al."], "values": {"formation_energy_eV_per_atom": -0.468, "energy_above_hull_meV_per_atom": 93, "cohesive_energy_eV_per_atom": 4.31, "band_gap_eV": 0.0, "states_at_fermi_level_per_eV_per_atom": 0.57, "unenhanced_sommerfeld_coefficient_mJ_per_K2_per_mol_of_atoms": 1.34, "density_g_per_cm3": 3.65, "volume_Å3_per_atom": 16.03, "magnetic_order": "none", "dimensions_of_bonding": 3, "is_polar": false, "nearest_neighbours_Å": {"Ni–Al": 2.3, "Sc–Ni": 2.79}, "neighbours": {"Sc": "1 Ni at 2.79 Å and 12 Al (2 at 2.88 and 10 at 3.12 Å)", "Ni": "8 Al (2 at 2.30, 4 at 2.50 and 2 at 2.52 Å) and 1 Sc at 2.79 Å", "Al1": "2 Ni at 2.30 Å (180° apart), 8 Al (4 at 2.73 and 4 at 2.87 Å) and 2 Sc at 3.12 Å [cuboctahedron]", "Al2": "2 Ni at 2.52 Å, 8 Al (4 at 2.73, 2 at 2.77 and 2 at 2.97 Å) and 2 Sc at 2.88 Å [distorted cuboctahedron]", "Al3": "2 Ni at 2.50 Å, 6 Al at 2.65 to 2.97 Å and 4 Sc at 3.12 Å"}, "shortest_distances_of_other_pairs_Å": {"Sc–Sc": 3.86, "Ni–Ni": 3.86}, "lowest_mixture_of_other_formulas": [{"formula": "ScAl3", "space_group": "Pm-3m", "share_of_atoms": 0.533, "formation_energy_eV_per_atom": -0.481, "structure_is_from": "the Materials Project"}, {"formula": "Ni2Al3", "space_group": "P-3m1", "share_of_atoms": 0.333, "formation_energy_eV_per_atom": -0.64, "structure_is_from": "the Materials Project"}, {"formula": "ScNiAl2", "space_group": "Cmcm", "share_of_atoms": 0.133, "formation_energy_eV_per_atom": -0.686, "structure_is_from": "the Materials Project"}], "energy_above_that_mixture_meV_per_atom": 93}, "structure": {"cell": {"a": 7.597, "b": 3.862, "c": 6.557}, "sites": [["Sc", "2e", 0.25, 0, 0.3776], ["Ni", "2e", 0.25, 0, 0.8034], ["Al", "2a", 0, 0, 0], ["Al", "2f", 0.25, 0.5, 0.0513], ["Al", "4j", 0.068, 0.5, 0.6857]], "relaxed_in": "r²SCAN", "before_relaxation": {"source": "a calculated one from the Alexandria database", "space_group": "Pmma", "cell": {"a": 7.671, "b": 3.874, "c": 6.597}, "sites": [["Sc", "2e", 0.25, 0, 0.3778], ["Ni", "2e", 0.25, 0, 0.8023], ["Al", "2a", 0, 0, 0], ["Al", "2f", 0.25, 0.5, 0.0529], ["Al", "4j", 0.0671, 0.5, 0.6848]]}}, "notes_on_the_results": {"notes": ["Another structure of this formula, one built by analogy with a form of LuNiAl₄, in space group Cmcm, lies 61 meV per atom below the crystal. That structure has a formation energy of −0.529 eV per atom and 16.0 Å³ per atom, and is listed with 12 atoms in its primitive cell. On its own mesh of k-points, that structure's gap is zero in r²SCAN.", "No lower state came from starting with parallel or opposed spins. The first, coarse run had moments, which died in the relaxation."]}, "run_times": {"relaxation_and_ground_state": ["The learned potential PET-OMat, first guess at the structure, which DFT may not use (12 atoms): 10 s on 4 vCPUs (AMD EPYC).", "r²SCAN single point, 7 runs (12 atoms): from 6 s (192 k-points, light settings) to 22 s (168 k-points, spin-polarised, light settings) on 4 vCPUs (Intel Xeon), summing to 1.7 min.", "r²SCAN single point, 5 runs: from 14 s to 21 s (both of those: 24 atoms, 96 k-points, spin-polarised, light settings) on 16 vCPUs (Intel Xeon), summing to 80 s.", "r²SCAN relaxation, 2 runs (12 atoms, 192 k-points, spin-polarised, 5 steps): 20 to 31 s each on 16 vCPUs (Intel Xeon).", "r²SCAN single point with band energies (12 atoms, 240 k-points, bands at 204 k-points): 10 s on 16 vCPUs (Intel Xeon).", "Together these used 45 vCPU-minutes."]}}